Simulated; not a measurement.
{"formula": "SrBi3CuS6", "space_group": "Pmc2_1", "property": "refractive index and optical absorption", "method": {"name": "r²SCAN by independent particles, moved to HSE06's gap, without excitons, local fields, phonons or spin–orbit coupling", "program": "dft", "known_error": "In our tests on 54 crystals with direct gaps over 1.2 eV, it missed the refractive index measured below the gap by 3% on average, while Abbe numbers were about a quarter too high, and absorption near the edge was often only half the measured."}, "notes": ["If p, d or f levels of Bi form a band edge, spin–orbit coupling mixes them, which can brighten a weak or forbidden transition, though not one that parity forbids, and can shrink the spread between polarisations.", "The onsets share the error of HSE06's gap. In our tests on 56 compounds of Tl, Pb or Bi, HSE06 without spin–orbit coupling missed the measured gap by 0.5 eV on average, and was usually too wide.", "Coordinates of k are in the reciprocal axes of the conventional cell.", "The remaining notes are on the crystal's structure and ground state.", "The ground state's two gaps alone don't show whether spin–orbit coupling has inverted the bands.", "r²SCAN puts Cu's and Ag's filled d levels too high, so such a compound's gap is typically 0.6 to 1.1 eV too narrow, and can close.", "With spin–orbit coupling a gap in r²SCAN is usually too narrow, unless the bands are inverted, so it needn't be nearer the real one than the gap without."], "caution": "Some of these results are doubtful; see the notes after them.", "values": {"refractive_index_at_long_wavelengths": 3.1, "electronic_permittivity": 9.64, "refractive_index_at_589_nm": 3.63, "refractive_index_at_589_nm_by_polarisation": {"along a": 3.58, "along b": 3.87, "along c": 3.42}, "birefringence_at_long_wavelengths": 0.279, "birefringence_at_589_nm": 0.444, "abbe_number": null, "onset_of_direct_absorption_at_1_per_μm_eV": 1.55, "onset_above_band_gap_eV": 0.05, "onset_of_direct_absorption_at_10_per_μm_eV": 2.43, "direct_absorption_at_589_nm_per_μm": 3.8, "efficiency_of_an_ideal_solar_cell_0.5_μm_thick_by_direct_absorption_percent": 27.8}, "structure": {"cell": {"a": 4.016, "b": 11.135, "c": 11.792}, "sites": [["Sr", "2a", 0, 0.2476, 0], ["Bi", "2a", 0, 0.0758, 0.2981], ["Bi", "2b", 0.5, 0.2147, 0.6665], ["Bi", "2b", 0.5, 0.4356, 0.3346], ["Cu", "2a", 0, 0.4626, 0.5873], ["S", "2a", 0, 0.0534, 0.6059], ["S", "2a", 0, 0.3112, 0.4352], ["S", "2a", 0, 0.3741, 0.7634], ["S", "2b", 0.5, 0.1068, 0.8624], ["S", "2b", 0.5, 0.2014, 0.1964], ["S", "2b", 0.5, 0.4474, 0.031]], "relaxed_in": "r²SCAN", "starting_structure": "a guess, made by putting other elements into another crystal's structure, and relaxing or resizing it with learned potentials"}, "ground_state": {"method": "r²SCAN", "program": "dft", "energy_above_hull_meV_per_atom": 2, "magnetic_order": "none"}, "notes_on_the_results": {"notes": ["Every transition is moved up by 0.64 eV, which makes the least direct gap 1.50 eV, as in HSE06. That is also its band gap.", "The transition across r²SCAN's least direct gap, at a point near k = (0, 0.33, 0), is weak: its Kane energy 2|p|²/m is 0.23 eV, as a mean over polarisations (0.51 along a, 0.06 along b and 0.12 along c). That is summed over the 2 transitions within about 0.03 eV of the lowest. The first transition at that point whose mean Kane energy is 1 eV or more lies 1.30 eV higher.", "Some polarisation reaches 1 per μm at 1.52 eV, and at 1.82 eV all of them do, a spread of 0.31 eV. By axis, it is first reached at 1.52 eV along a, 1.69 eV along b and 1.82 eV along c.", "Up to 8 eV, the mean ε₂, smoothed by 0.1 eV, has a peak of 17 at 4.2 eV.", "Light of 589 nm lies above the direct gap, so the index there is the real part of a complex one, which we haven't tested and which can change fast with the wavelength. The mean index rises by 0.2249 from 656 to 486 nm, for an Abbe number of 11.7, which doesn't count, since the crystal absorbs at or near those wavelengths.", "Sunlight (AM1.5G) offers 29.0 mA/cm² above the band gap of 1.50 eV, of which a film 500 nm thick on a mirror, with no reflection at its front, absorbs 25.2. With only the radiative loss of a perfect absorber with that gap, a film's efficiency would be 27.8%.", "Spin–orbit coupling, which is left out, narrows the least direct gap by 0.53 eV, and may move the onsets by as much. The absorption at 589 nm could then be much stronger. A solar cell's efficiency could be far from this one."]}, "run_times": {"this_property": ["HSE06 single point with band energies (22 atoms, 32 k-points, bands at 4 k-points): 68 s on 32 vCPUs (AMD EPYC).", "r²SCAN single point with independent-particle optics, 2 runs (22 atoms, 84 k-points): 37 s (1 k-point for the optics, 43 empty bands) and 6.8 min (107 empty bands, k·p interpolation between the k-points) on 16 vCPUs (AMD EPYC).", "Together these used 2.6 vCPU-hours."]}}